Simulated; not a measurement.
{"formula": "C12H9ClN4Pt", "space_group": "C2/c", "property": "orbital make-up of the electronic states", "method": {"name": "r²SCAN+rVV10, with Löwdin's projections of the states", "program": "our DFT code", "known_error": "In our tests on 61 crystals, our DFT code and VASP agreed within 0.05 eV on a centre and 1 point on a share nine times in ten, but another choice of orbitals often changes a share by 10 to 60% of itself, and typically moves a centre by 0.1 eV, or by 0.3 for an early metal's d and 0.7 for a metal's p."}, "notes": ["Our DFT code projects the states on free atoms' orbitals, made orthogonal by Löwdin's method, and our own script averages over energy, so counts and shares are approximate.", "A shell's centre is the mean energy of the middle 80% of its filled states, over all its element's atoms, and its marks are the means around their 10% and 90% points. Its count includes its share of the bonds, so a formally empty shell has one too.", "Energies are from the valence-band top, and states are counted down to −12 eV. A shell may have gaps between its marks, so its centre is a mean and needn't be a level. Weight in a distant band can pull a mark far out, and the centre too.", "The shares of the highest filled and the lowest empty state are means over any states that are degenerate with them. Those within 0.3 eV can differ, since a flatter band nearby can outweigh that state.", "The rest of the states lies in shells that aren't named, such as most elements' outer s, or in no orbital, as between the atoms. Most metals' empty p shells aren't projected on, so their neighbours' counts and shares take in part of that weight.", "These states are calculated without spin–orbit coupling, which would split Pt 5d.", "The remaining notes are on the crystal's structure and ground state.", "In a crystal of molecules, the gap in r²SCAN+rVV10 was typically 35 to 45% narrower than by G₀W₀ in our tests.", "With spin–orbit coupling a gap in r²SCAN+rVV10 is usually too narrow, so it needn't be nearer the real one than the gap without."], "caution": "Some of these results are doubtful; see the notes after them.", "structure": {"cell": {"a": 10.36, "b": 14.709, "c": 7.618, "beta": 100.35}, "sites": [["Pt", "4e", 0, 0.1102, 0.25], ["C", "4e", 0, 0.7944, 0.25], ["C", "4e", 0, 0.9807, 0.25], ["C", "8f", 0.1032, 0.0658, 0.699], ["C", "8f", 0.1046, 0.1602, 0.6958], ["C", "8f", 0.1397, 0.4319, 0.931], ["C", "8f", 0.1885, 0.4827, 0.4045], ["C", "8f", 0.2315, 0.3702, 0.8865], ["N", "8f", 0.1695, 0.0856, 0.1649], ["N", "8f", 0.1967, 0.0056, 0.6525], ["H", "4e", 0, 0.7209, 0.25], ["H", "8f", 0.0511, 0.4152, 0.9792], ["H", "8f", 0.1506, 0.4151, 0.4175], ["H", "8f", 0.1834, 0.1976, 0.6523], ["H", "8f", 0.2322, 0.297, 0.8883], ["Cl", "4e", 0, 0.2753, 0.25]], "relaxed_in": "r²SCAN+rVV10", "starting_structure": "a measured one from the Crystallography Open Database"}, "values": {"filled_shells": {"Pt 5d": {"electrons_per_atom": 8.5, "centre_eV": -1.92, "lower_mark_eV": -5.8, "upper_mark_eV": -0.2}, "C 2p": {"electrons_per_atom": 2.8, "centre_eV": -5.31, "lower_mark_eV": -9.9, "upper_mark_eV": -1.2}, "N 2p": {"electrons_per_atom": 3.1, "centre_eV": -6.34, "lower_mark_eV": -11.0, "upper_mark_eV": -1.9}, "H 1s": {"electrons_per_atom": 0.7, "centre_eV": -6.9, "lower_mark_eV": -10.5, "upper_mark_eV": -4.5}, "Cl 3p": {"electrons_per_atom": 5.7, "centre_eV": -1.81, "lower_mark_eV": -3.3, "upper_mark_eV": -0.6}}, "shares_within_0.3_eV_of_the_valence_band_top_percent": {"C 2p": 45, "Pt 5d": 37, "Cl 3p": 10, "N 2p": 5, "the rest": 3}, "shares_within_0.3_eV_of_the_conduction_band_bottom_percent": {"C 2p": 71, "N 2p": 19, "Pt 5d": 3, "H 1s": 1, "Cl 3p": 1, "the rest": 6}, "shares_of_the_highest_filled_state_percent": {"C 2p": 54, "Pt 5d": 34, "N 2p": 5, "Cl 3p": 5, "the rest": 1}, "shares_of_the_lowest_empty_state_percent": {"C 2p": 73, "N 2p": 18, "Pt 5d": 3, "H 1s": 1, "the rest": 5}}, "ground_state": {"method": "r²SCAN+rVV10", "program": "our DFT code", "energy_above_hull_meV_per_atom": 281, "magnetic_order": "none"}, "notes_on_the_results": {"notes": ["What a shell has below the lowest energy that is counted, as in the 2s bands of N, O and F, is left out, so its count can be short. That limit may run through a band here, so the marks and centres of N 2p and H 1s may depend on it."]}, "run_times": {"this_property": ["Our DFT code, r²SCAN+rVV10 single point with density of states (54 atoms, 36 k-points, 392-point k-mesh for the density of states): 92 s on 16 vCPUs (Intel Xeon)."]}}